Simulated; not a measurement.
{"formula": "FePt4Au", "space_group": "P4/mmm", "property": "plasma frequency and Fermi velocity", "method": {"name": "r²SCAN", "program": "The DFT code and BoltzTraP2 26.3.1", "known_error": "In our tests on 28 metals, its plasma frequencies missed the measured ones by 13% in the median and were mostly too high, most of all in the magnets Fe and FeSn, at 1.7 and 2.6 times the measured."}, "notes": ["BoltzTraP2 interpolated the bands from 225 irreducible k-points. The sums over the Fermi surface are at 300 K, without spin–orbit coupling. The plasma frequency is Drude's, unscreened. All electrons are taken to have one mean free path λ, which isn't calculated. Correlations that make electrons heavier are left out.", "These are the figures of the magnetic order that is given, and can change much with that order.", "The remaining notes are on the crystal's structure and ground state.", "r²SCAN puts the magnetic metals Cr, Fe and Co too low in energy beside many of their compounds, so one that has been made can seem unstable, most of all where that element is among its competing phases.", "r²SCAN can give a metal moments that are too large, or that the real one lacks, and can choose the wrong order."], "caution": "The crystal's structure or ground state is in some doubt; see the notes after the results.", "structure": {"cell": {"a": 2.764, "c": 11.933}, "sites": [["Fe", "1a", 0, 0, 0], ["Pt", "2g", 0, 0, 0.3221], ["Pt", "2h", 0.5, 0.5, 0.1504], ["Au", "1d", 0.5, 0.5, 0.5]], "relaxed_in": "r²SCAN", "starting_structure": "a calculated one from the Alexandria database"}, "values": {"plasma_frequency_eV": 6.79, "rms_fermi_velocity_1e5_m_per_s": 6.78, "resistivity_times_mean_free_path_1e-16_ohm_m2": 7.83, "lowest_plasma_frequency_eV": 4.61, "highest_plasma_frequency_eV": 7.65, "resistivity_times_mean_free_path_along_best_axis_1e-16_ohm_m2": 6.03, "resistivity_times_mean_free_path_along_worst_axis_1e-16_ohm_m2": 19.3, "spin_polarisation_of_current_percent": 12}, "ground_state": {"method": "r²SCAN", "program": "dft", "energy_above_hull_meV_per_atom": 85, "magnetic_order": "ferromagnetic", "kind_of_order_is_decided_in_this_method": false}, "notes_on_the_results": {"notes": ["The plasma frequency is 7.65 eV in the ab plane and 4.61 along c, with a root mean square of 6.79.", "The resistivity times λ is 6.03 × 10⁻¹⁶ Ω m² in the ab plane and 19.3 along c, with a harmonic mean of 7.83.", "The mean plasma frequency is 5.09 eV for the majority spin and 4.49 eV for the minority spin, which add in squares. In these sums the two spins have 0.21 and 0.37 states per eV and atom, with root-mean-square velocities of 8.44 and 5.61 × 10⁵ m/s. With one relaxation time, the current's spin polarisation is 12%, in favour of the majority spin.", "The remaining notes are on the crystal's structure and ground state.", "The magnetic order is undecided, since the lowest states are too close to rank with confidence."]}, "run_times": {"this_property": ["r²SCAN single point with band energies, 3 runs (6 atoms, 1,296 k-points, spin-polarised): from 11 s (bands at 98 k-points) to 39 s (bands at 320 k-points) on 16 vCPUs (Intel Xeon), summing to 76 s.", "BoltzTraP2, band interpolation and Boltzmann transport, 2 runs (6 atoms): 23 s (19 bands, 98 irreducible k-points) and 26 s (20 bands, 225 irreducible k-points) on 4 vCPUs (AMD EPYC).", "Together these used 24 vCPU-minutes."]}}